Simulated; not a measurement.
{"formula": "Gd2Cl3", "space_group": "C2/m", "property": "band gap and magnetic moments under pressure", "method": {"name": "r²SCAN+rVV10, from cells of slightly less and more volume with the shape and atoms relaxed, at 0 K", "program": "dft", "known_error": "In our tests of r²SCAN on nine mostly stiff crystals without moments, the gap's dE/d ln V was on average 1.0 eV from the measured one and its dE/dP 7 meV per GPa, though a soft crystal's error per GPa can be many times that, and those tests say nothing of a magnet's slopes."}, "notes": ["The remaining notes are on the crystal's structure and ground state.", "r²SCAN+rVV10 can choose the wrong magnetic order, or give one to a crystal that really has none."], "caution": "Some of these results are doubtful; see the notes after them.", "values": {"gap_slope_with_pressure_meV_per_GPa": -23.1, "gap_slope_with_log_volume_eV": 0.74, "least_direct_gap_slope_with_log_volume_eV": 0.75, "log_moment_slope_with_log_volume": 0.07, "hydrostatic_bulk_modulus_GPa": 32.0}, "structure": {"cell": {"a": 15.287, "b": 3.882, "c": 10.135, "beta": 117.94}, "sites": [["Gd", "4i", 0.0939, 0, 0.4517], ["Gd", "4i", 0.3624, 0, 0.2073], ["Cl", "4i", 0.1578, 0, 0.0086], ["Cl", "4i", 0.266, 0, 0.3787], ["Cl", "4i", 0.4519, 0, 0.7671]], "relaxed_in": "r²SCAN+rVV10", "starting_structure": "a measured one from the Crystallography Open Database"}, "ground_state": {"method": "r²SCAN+rVV10", "program": "dft", "energy_above_hull_meV_per_atom": 0, "band_gap_eV": 0.71, "magnetic_order": "antiferromagnetic"}, "notes_on_the_results": {"notes": ["With 2% less and more volume (steps of 0.02 in ln V), and the shape and atoms relaxed, in the same magnetic order, the pressure changes by +0.68 and −0.60 GPa, which is a bulk modulus of 32.0 GPa. Each 1% of volume changes a by 0.42%, b by 0.29% and c by 0.46%, and the angles too.", "The r²SCAN+rVV10 gap changes by −16 meV when squeezed and by +14 meV when stretched, so dE/d ln V is 0.74 eV and dE/dP is −23.1 meV per GPa.", "The least direct gap changes by −16 meV when squeezed and by +14 meV when stretched, so its dE/d ln V is 0.75 eV and its dE/dP is −23.4 meV per GPa.", "The integral of the spin density's size, which is 3.03 μB per atom, changes by −0.15% when squeezed and by +0.14% when stretched, so d ln m/d ln V is 0.07.", "A slope of under 1 eV in the volume is within the method's error, so even its sign is unsure.", "The remaining notes are on the crystal's structure and ground state.", "At its size, the gap in r²SCAN+rVV10 is typically 20 to 40% too narrow, by our tests, and can be under half the real one."]}, "run_times": {"this_property": ["r²SCAN+rVV10 relaxation in a fixed cell, 9 runs (10 atoms, 144 k-points, spin-polarised): from 25 s (1 step) to 63 s (4 steps) on 16 vCPUs (AMD EPYC), summing to 7.5 min.", "r²SCAN+rVV10 single point with band energies, 3 runs (10 atoms, 144 k-points, bands at 64 k-points, spin-polarised): 27 to 34 s each on 16 vCPUs (AMD EPYC), summing to 95 s.", "Together these used 2.4 vCPU-hours."]}}